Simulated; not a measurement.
{"subject": "Diffusion of Zn in place of Si, with one Si vacancy, along the coincidence interface of tetragonal MoSi2(110) with Ti-terminated TiN(111)", "series": ["Vacancies, alone or with a guest, diffusing along the coincidence interface of tetragonal MoSi2(110) with Ti-terminated TiN(111), in which the moving element changes", "Diffusion of Zn in place of Si, with one Si vacancy, along interfaces of MoSi2 (C11b), in which the liner or cap changes"], "method": "Plane-wave PAW r²SCAN, at a cutoff of 510 eV, with no spin–orbit coupling, zero-point energy, tunnelling or entropy. The periodic cell has 135 sites and one defect, 9.0 Å from its images. Its size is fixed, as are the atoms at its second interface, 13.6 Å away through the MoSi2 and 9.6 Å on the other side. The perfect crystal's cell has 81 sites, and meshes that are about as dense. The perfect crystal's lowest form was also relaxed in r²SCAN in a cell of 432 sites. That changes its lowest energy by -0.81 eV in r²SCAN, -0.72 eV in PBEsol and -0.71 eV in RPBE, and the segregation energies count from there. The perfect crystal's barriers are still the smaller cell's. A learned potential proposed the defect's forms and the hops between them, some of several atoms at once, from 4.5 Å into the MoSi2, where heights are negative, to 1.0 Å beyond the interface. The guest wasn't tried on the sites of the TiN or inside that, where it may lie lower. An optimiser of ours then relaxed on r²SCAN's forces the forms that might be lowest, and the forms and saddles of the lowest routes, aiming at 0.03 eV/Å, on 6 k-points and with a Gaussian smearing of 0.25 eV. Those runs had no spin. It passed by those of the host's hops that the potential, corrected by the case's DFT results, put about 0.3 eV or more under their route's top. Hops in which atoms pass from site to site in a ring round the cell, or that take an antisite about half its width from the rest of the defect, were left out. Each relaxed hop was traced from end to end, in steps that move no atom by more than about 1 Å, so a short one may have no points but its ends and its top. No frequencies were calculated. Each energy is a single point on 35 k-points, with a search for lower electronic states, extrapolated from a smearing of 0.15 eV. There the program solves a few k-points and interpolates to the rest, and the search's trials take a coarser mesh. The other methods are such single points on r²SCAN's deciding structures, on 35 k-points, scaled to their own volume of MoSi2: PBEsol (480 eV, lengths × 0.9978) and RPBE (480 eV, lengths × 1.0101). Lengths, charges and moments are r²SCAN's. A route is a chain of hops that carries Zn on without end, at least partly along the named direction, and its migration barrier is its highest point over that defect's lowest form. A guest and its vacancy or extra atom travel together, within about half the cell's width, so routes on which they part are left out. Of the host's atoms only Si was sent from site to site, so forms and routes with antisites weren't sought, though any that turned up count. They could raise or lower the barrier. Each migration barrier counts from the lowest state in its own cell, so where the interface binds the mover it can have a higher one than the crystal and still carry more.", "known_errors": "In random cases without a gap, a second search, twice as hard and on another potential, changed the easiest direction's value by 0.03 eV on average (2% of the mean value), and by over 0.1 eV in 4 of 32, and the other direction's by 0.02 eV on average (1% of the mean value), and by over 0.1 eV in 3 of 32. In tests, mostly of metals' grain boundaries, a new search in a cell of about twice the area changed the easiest direction's value by 0.15 eV on average (8% of the mean value), and by over 0.1 eV in 7 of 12, and the other direction's by 0.13 eV on average (6% of the mean value), and by over 0.1 eV in 3 of 11. One ordered boundary or interface at 0 K isn't a real one, which is more disordered and has many routes. In MoSi2 and WSi2 a defect's energy can converge slowly with the cell's size. So a weak binding's sign may differ at a lower coverage. ", "lab_check": "This sort missed its lab check, of activation energies along wires' interfaces. Differences between liners or caps were off by 0.39 eV, or 128% of their measured size. Real liners and caps are often amorphous, and ours are crystals.", "clean_interface": {"method": "r²SCAN", "surface_cells_of_wire_and_partner": [4, 9], "angle_between_their_shortest_lattice_vectors_deg": 0.1, "wire_strain_percent": 0, "partner_principal_strains_percent": [0.9, 0.6], "wire_thickness_A": 13.6, "partner_thickness_A": 9.6, "wire_atoms_in_a_full_layer": 12, "wire_atoms_added_at_the_interface": 0, "wires_outer_layers": [{"atoms": 12, "spacing_from_the_partners_first_layer_A": 2.34}], "pairs_across_the_interface": {"Mo-N": {"shortest_A": 3.6}, "Mo-Ti": {"shortest_A": 2.52, "within_3.77_A": {"pairs_per_nm2": 24.0, "mean_A": 3.26}}, "Si-N": {"shortest_A": 3.49}, "Si-Ti": {"shortest_A": 2.47, "within_3.25_A": {"pairs_per_nm2": 19.8, "mean_A": 2.66}}}, "work_of_separation_J_m2": 4.33, "work_of_parting_one_layer_within_the_wire_J_m2": 3.93, "found_by": "learned potentials' searches over translations and the number of the wire's formula units, with the lowest forms relaxed in r²SCAN. The orientation and termination were chosen, and the interface was kept sharp."}, "in_the_perfect_crystal": [{"defect": "Zn in place of Si, with one Si vacancy", "searched": {"PET-MAD": {"starts": 42, "forms": 11, "paths": 21}, "r²SCAN": {"forms": 8, "paths": 2, "further_tops_looked_at": 1}}, "forms": [{"form": "A", "Zn": {"neighbours_A": {"Si": [2.52, 2.52, 2.62, 2.64, 3.06, 3.06, 3.24, 3.24], "Mo": [2.64, 2.66, 2.7, 2.7, 2.79]}, "next_atom_beyond_those_A": 4.07, "Voronoi_volume_A3": 15.1, "from_the_nearest_Si_site_A": 0.14, "Bader_charge_e": 0.13}, "emptiest_Si_site_before_it_was_emptied": {"neighbours_A": {"Si": [2.58, 2.63, 2.63, 2.63, 2.63, 3.2, 3.2, 3.2, 3.2], "Mo": [2.6, 2.6, 2.6, 2.6, 2.62]}, "next_atom_beyond_those_A": 4.11, "Voronoi_volume_A3": 13.4}, "nearest_atom_to_that_site_now_A": 2.48, "Zn_to_that_A": 2.49, "over_the_lowest_form_eV": {"r²SCAN": 0.0}}, {"form": "B", "Zn": {"neighbours_A": {"Si": [2.57, 2.58, 2.58, 2.59, 2.59, 3.16, 3.17, 3.17, 3.18], "Mo": [2.65, 2.68, 2.68, 2.68, 2.68]}, "next_atom_beyond_those_A": 4.12, "Voronoi_volume_A3": 13.5, "from_the_nearest_Si_site_A": 0.03, "Bader_charge_e": 0.1}, "emptiest_Si_site_before_it_was_emptied": {"neighbours_A": {"Si": [2.58, 2.63, 2.63, 2.63, 2.63, 3.2, 3.2, 3.2, 3.2], "Mo": [2.6, 2.6, 2.6, 2.6, 2.62]}, "next_atom_beyond_those_A": 4.11, "Voronoi_volume_A3": 13.4}, "nearest_atom_to_that_site_now_A": 2.46, "Zn_to_that_A": 6.42, "over_the_lowest_form_eV": {"r²SCAN": 0.05}}, {"form": "C", "Zn": {"neighbours_A": {"Si": [2.57, 2.58, 2.58, 2.59, 2.62, 3.14, 3.14, 3.19, 3.19], "Mo": [2.62, 2.66, 2.69, 2.69, 2.7]}, "next_atom_beyond_those_A": 4.12, "Voronoi_volume_A3": 13.6, "from_the_nearest_Si_site_A": 0.05, "Bader_charge_e": 0.1}, "emptiest_Si_site_before_it_was_emptied": {"neighbours_A": {"Si": [2.58, 2.63, 2.63, 2.63, 2.63, 3.2, 3.2, 3.2, 3.2], "Mo": [2.6, 2.6, 2.6, 2.6, 2.62]}, "next_atom_beyond_those_A": 4.11, "Voronoi_volume_A3": 13.4}, "nearest_atom_to_that_site_now_A": 2.47, "Zn_to_that_A": 4.47, "over_the_lowest_form_eV": {"r²SCAN": 0.11}}, {"form": "D", "Zn": {"neighbours_A": {"Si": [2.54, 2.54, 2.54, 2.61, 2.61, 3.17, 3.17, 3.29], "Mo": [2.66, 2.66, 2.67, 2.71, 2.71]}, "next_atom_beyond_those_A": 4.0, "Voronoi_volume_A3": 13.7, "from_the_nearest_Si_site_A": 0.06, "Bader_charge_e": 0.05}, "emptiest_Si_site_before_it_was_emptied": {"neighbours_A": {"Si": [2.58, 2.63, 2.63, 2.63, 2.63, 3.2, 3.2, 3.2, 3.2], "Mo": [2.6, 2.6, 2.6, 2.6, 2.62]}, "next_atom_beyond_those_A": 4.11, "Voronoi_volume_A3": 13.4}, "nearest_atom_to_that_site_now_A": 2.46, "Zn_to_that_A": 3.14, "over_the_lowest_form_eV": {"r²SCAN": 0.3}}], "main_hops": [{"hop": 1, "between_forms": ["A", "A"], "atoms_that_move_A": [["Zn", 2.36]], "Zn_at_the_top": {"neighbours_A": {"Mo": [2.45, 2.45], "Si": [2.56, 2.56, 2.56, 2.56]}, "next_atom_beyond_those_A": 3.23, "Voronoi_volume_A3": 16.6, "Bader_charge_e": 0.18}, "top_over_its_two_ends_eV": {"r²SCAN": [0.45, 0.45]}, "top_over_the_lowest_form_eV": {"r²SCAN": 0.45}}, {"hop": 2, "between_forms": ["A", "D"], "atoms_that_move_A": [["Si", 2.43]], "Si_at_the_top": {"neighbours_A": {"Mo": [2.37, 2.4], "Zn": [2.43], "Si": [2.52, 2.69, 2.76]}, "next_atom_beyond_those_A": 2.99, "Voronoi_volume_A3": 16.4, "Bader_charge_e": 0.02}, "top_over_its_two_ends_eV": {"r²SCAN": [0.64, 0.35]}, "top_over_the_lowest_form_eV": {"r²SCAN": 0.64}}], "lowest_route_in_any_direction": {"hops_in_a_repeat": 10, "repeat_A": 4.53, "highest_hop": 2}}], "at_the_interface": [{"defect": "Zn in place of Si, with one Si vacancy", "searched": {"PET-MAD": {"starts": 178, "forms": 143, "paths": 191}, "r²SCAN": {"forms": 21, "paths": 10, "further_tops_looked_at": 11}}, "forms": [{"form": "A", "Zn": {"height_A": -1.06, "neighbours_A": {"Si": [2.59, 2.65, 2.72, 3.01], "Mo": [2.59, 2.61, 2.78, 2.95], "Ti": [2.68, 2.71, 3.17]}, "next_atom_beyond_those_A": 3.37, "Voronoi_volume_A3": 15.9, "from_the_nearest_Si_site_A": 0.15, "Bader_charge_e": -0.27}, "emptiest_Si_site_before_it_was_emptied": {"height_A": -1.41, "neighbours_A": {"Mo": [2.44, 2.6, 2.64, 2.64], "Si": [2.45, 2.56, 2.56, 2.57, 3.03, 3.03], "Ti": [2.47]}, "next_atom_beyond_those_A": 3.97, "Voronoi_volume_A3": 12.9}, "nearest_atom_to_that_site_now_A": 2.27, "Zn_to_that_A": 2.41, "over_the_lowest_form_eV": {"r²SCAN": 0.0}}, {"form": "B", "Zn": {"height_A": -1.06, "neighbours_A": {"Si": [2.59, 2.65, 2.71, 3.05], "Mo": [2.61, 2.61, 2.76, 2.89], "Ti": [2.69, 2.71, 3.19]}, "next_atom_beyond_those_A": 3.32, "Voronoi_volume_A3": 15.8, "from_the_nearest_Si_site_A": 0.15, "Bader_charge_e": -0.23}, "emptiest_Si_site_before_it_was_emptied": {"height_A": -1.39, "neighbours_A": {"Mo": [2.46, 2.58, 2.62, 2.62], "Si": [2.46, 2.59, 2.59, 2.6, 3.04, 3.04], "Ti": [2.47]}, "next_atom_beyond_those_A": 3.96, "Voronoi_volume_A3": 13.1}, "nearest_atom_to_that_site_now_A": 2.29, "Zn_to_that_A": 2.45, "over_the_lowest_form_eV": {"r²SCAN": 0.03}}, {"form": "C", "Zn": {"height_A": -1.04, "neighbours_A": {"Si": [2.65, 2.67, 2.68, 2.71], "Mo": [2.65, 2.66, 2.67, 2.72], "Ti": [2.67, 2.72]}, "next_atom_beyond_those_A": 3.11, "Voronoi_volume_A3": 14.7, "from_the_nearest_Si_site_A": 0.14, "Bader_charge_e": -0.2}, "emptiest_Si_site_before_it_was_emptied": {"height_A": -1.41, "neighbours_A": {"Mo": [2.44, 2.6, 2.64, 2.64], "Si": [2.45, 2.56, 2.56, 2.57, 3.03, 3.03], "Ti": [2.47]}, "next_atom_beyond_those_A": 3.97, "Voronoi_volume_A3": 12.9}, "nearest_atom_to_that_site_now_A": 2.26, "Zn_to_that_A": 4.53, "over_the_lowest_form_eV": {"r²SCAN": 0.1}}, {"form": "D", "Zn": {"height_A": -1.04, "neighbours_A": {"Si": [2.59, 2.64, 2.65, 2.69], "Mo": [2.64, 2.67, 2.72, 2.75], "Ti": [2.68, 2.72]}, "next_atom_beyond_those_A": 3.24, "Voronoi_volume_A3": 14.6, "from_the_nearest_Si_site_A": 0.06, "Bader_charge_e": -0.19}, "emptiest_Si_site_before_it_was_emptied": {"height_A": -1.1, "neighbours_A": {"Mo": [2.59, 2.59, 2.65, 2.66], "Si": [2.6, 2.64, 2.7, 2.7], "Ti": [2.69, 2.69]}, "next_atom_beyond_those_A": 3.24, "Voronoi_volume_A3": 14.2}, "nearest_atom_to_that_site_now_A": 2.45, "Zn_to_that_A": 4.46, "over_the_lowest_form_eV": {"r²SCAN": 1.08}}, {"form": "E", "Zn": {"height_A": -1.03, "neighbours_A": {"Si": [2.59, 2.6, 2.63], "Mo": [2.62, 2.71, 2.73, 2.79], "Ti": [2.69, 2.7]}, "next_atom_beyond_those_A": 3.21, "Voronoi_volume_A3": 16.0, "from_the_nearest_Si_site_A": 0.14, "Bader_charge_e": -0.25}, "emptiest_Si_site_before_it_was_emptied": {"height_A": -1.08, "neighbours_A": {"Mo": [2.57, 2.62, 2.64, 2.66], "Si": [2.59, 2.6, 2.68, 2.69], "Ti": [2.7, 2.71]}, "next_atom_beyond_those_A": 3.24, "Voronoi_volume_A3": 14.2}, "nearest_atom_to_that_site_now_A": 2.44, "Zn_to_that_A": 2.6, "over_the_lowest_form_eV": {"r²SCAN": 1.08}}, {"form": "F", "Zn": {"height_A": -1.02, "neighbours_A": {"Si": [2.59, 2.66, 2.66], "Mo": [2.63, 2.66, 2.78, 2.79], "Ti": [2.69, 2.73]}, "next_atom_beyond_those_A": 3.09, "Voronoi_volume_A3": 16.2, "from_the_nearest_Si_site_A": 0.22, "Bader_charge_e": -0.27}, "emptiest_Si_site_before_it_was_emptied": {"height_A": -1.07, "neighbours_A": {"Si": [2.57, 2.68, 2.69, 2.69], "Mo": [2.58, 2.58, 2.67, 2.69], "Ti": [2.68, 2.68]}, "next_atom_beyond_those_A": 3.26, "Voronoi_volume_A3": 14.2}, "nearest_atom_to_that_site_now_A": 2.36, "Zn_to_that_A": 2.54, "over_the_lowest_form_eV": {"r²SCAN": 1.15}}, {"form": "G", "Zn": {"height_A": -1.03, "neighbours_A": {"Si": [2.55, 2.59, 2.62, 2.7], "Mo": [2.66, 2.67, 2.72, 2.73], "Ti": [2.68, 2.71]}, "next_atom_beyond_those_A": 3.23, "Voronoi_volume_A3": 14.4, "from_the_nearest_Si_site_A": 0.07, "Bader_charge_e": -0.2}, "emptiest_Si_site_before_it_was_emptied": {"height_A": -3.37, "neighbours_A": {"Mo": [2.58, 2.6, 2.6, 2.6, 2.65], "Si": [2.58, 2.62, 2.62, 2.64, 2.68, 3.24, 3.24, 3.29, 3.29]}, "next_atom_beyond_those_A": 4.08, "Voronoi_volume_A3": 13.5}, "nearest_atom_to_that_site_now_A": 2.47, "Zn_to_that_A": 4.14, "over_the_lowest_form_eV": {"r²SCAN": 1.47}}], "main_hops": [{"hop": 1, "between_forms": ["F", "E"], "atoms_that_move_A": [["Zn", 2.44]], "Zn_at_the_top": {"height_A": -1.14, "neighbours_A": {"Mo": [2.46, 2.49], "Si": [2.5, 2.63], "Ti": [2.61]}, "next_atom_beyond_those_A": 3.18, "Voronoi_volume_A3": 18.0, "Bader_charge_e": -0.15}, "top_over_its_two_ends_eV": {"r²SCAN": [0.54, 0.61]}, "top_over_the_lowest_form_eV": {"r²SCAN": 1.69}}, {"hop": 2, "between_forms": ["one that isn't listed", "one that isn't listed"], "atoms_that_move_A": [["Si", 2.57]], "Si_at_the_top": {"height_A": -3.58, "neighbours_A": {"Mo": [2.35, 2.4], "Si": [2.45, 2.48, 2.52, 2.74]}, "next_atom_beyond_those_A": 3.01, "Voronoi_volume_A3": 16.0, "Bader_charge_e": 0.08}, "top_over_the_lowest_form_eV": {"r²SCAN": 1.96}}, {"hop": 3, "between_forms": ["G", "D"], "atoms_that_move_A": [["Si", 2.48]], "Si_at_the_top": {"height_A": -2.12, "neighbours_A": {"Mo": [2.39, 2.39], "Si": [2.48, 2.49]}, "next_atom_beyond_those_A": 2.82, "Voronoi_volume_A3": 16.8, "Bader_charge_e": 0.01}, "top_over_its_two_ends_eV": {"r²SCAN": [0.51, 0.9]}, "top_over_the_lowest_form_eV": {"r²SCAN": 1.98}}, {"hop": 4, "between_forms": ["one that isn't listed", "G"], "atoms_that_move_A": [["Si", 2.5]], "Si_at_the_top": {"height_A": -3.1, "neighbours_A": {"Mo": [2.38, 2.38], "Si": [2.46, 2.48]}, "next_atom_beyond_those_A": 2.75, "Voronoi_volume_A3": 16.4, "Bader_charge_e": 0.04}, "top_over_the_lowest_form_eV": {"r²SCAN": 1.99}}, {"hop": 5, "between_forms": ["one that isn't listed", "one that isn't listed"], "atoms_that_move_A": [["Si", 2.49]], "Si_at_the_top": {"height_A": -3.12, "neighbours_A": {"Mo": [2.37, 2.37, 3.0, 3.04], "Si": [2.48, 2.78, 2.81], "Zn": [2.52]}, "next_atom_beyond_those_A": 3.38, "Voronoi_volume_A3": 16.7, "Bader_charge_e": -0.0}, "top_over_the_lowest_form_eV": {"r²SCAN": 2.0}}], "lowest_route_along_[-111]": {"hops_in_a_repeat": 22, "repeat_A": {"[-111]": 4.54, "the normal to [-111]": 7.84}, "highest_hop": 5, "migration_barrier_eV": {"r²SCAN": 2.0, "PBEsol": 1.97, "RPBE": 1.87}}, "lowest_route_along_the_normal_to_[-111]": {"hops_in_a_repeat": 22, "repeat_A": {"[-111]": 4.54, "the normal to [-111]": 7.84}, "highest_hop": 5, "migration_barrier_eV": {"r²SCAN": 2.0, "PBEsol": 1.97, "RPBE": 1.87}}}], "result": {"along [-111]": {"migration_barrier_eV": {"r²SCAN": 2.0, "PBEsol": 1.97, "RPBE": 1.87}}, "along the normal to [-111]": {"migration_barrier_eV": {"r²SCAN": 2.0, "PBEsol": 1.97, "RPBE": 1.87}}, "segregation_energy_eV_negative_if_bound": {"r²SCAN": -1.01, "PBEsol": -0.91, "RPBE": -0.88}, "easiest_top_over_the_lowest_state_in_the_perfect_crystal_eV": {"r²SCAN": 1.0, "PBEsol": 1.06, "RPBE": 1.0}, "easiest_direction_less_the_perfect_crystal_eV": {"r²SCAN": 1.36, "PBEsol": 1.38, "RPBE": 1.29}, "with_the_segregation_energy_counted": {"about": "That difference plus the segregation energy is the change in the activation energy of the flux that this defect carries, while it's dilute and in equilibrium with the perfect crystal. A strongly bound one soon fills its sites, and then gains less. Another defect may carry more."}, "log10_rates": {"about": "The common logarithm of (kT/h) exp(−E/kT), per second, with that migration barrier as E. The prefactor is assumed, and entropies and correlation are left out, so it may be off by a few powers of ten. It's for a defect that is already there.", "at_100_C": {"easiest direction": {"r²SCAN": -14.1, "PBEsol": -13.7, "RPBE": -12.4, "spread": 1.7}}, "at_400_C": {"easiest direction": {"r²SCAN": -1.8, "PBEsol": -1.6, "RPBE": -0.9, "spread": 0.9}}}}, "structures": {"of": "Zn in place of Si, with one Si vacancy, at the interface, relaxed in r²SCAN", "cell_A": [[9.0347, 0.0, 0.0], [4.4959, 7.8367, 0.0], [1.122, 0.6498, 23.1592]], "interface_at_z_A": 11.58, "symbols": "Mo Mo Mo Mo N N N N N N N N N Ti Ti Ti Ti Ti Ti Ti Ti Ti Si Si Si Si Si Si Si Si Mo Mo Mo Mo Mo Mo Mo Mo Mo Mo Mo Mo Mo Mo Mo Mo Mo Mo Mo Mo Ti Ti Ti Ti Ti Ti Ti Ti Ti N N N N N N N N N Ti Ti Ti Ti Ti Ti Ti Ti Ti N N N N N N N N N Ti Ti Ti Ti Ti Ti Ti Ti Ti Si Si Si Si Si Si Si Si Si Si Si Si Si Si Si Si Si Si Si Si Si Si Si Si Si Si Si Si Si Si Si Si Si Si Si Si Si Si Zn", "lowest_form_A": [[6.08, 7.78, 22.3], [10.6, 7.78, 22.23], [3.84, 3.87, 22.32], [8.34, 3.87, 22.3], [10.6, 6.02, 18.74], [7.62, 0.83, 18.73], [9.1, 3.43, 18.81], [4.58, 6.04, 18.8], [1.58, 0.82, 18.81], [3.08, 3.43, 18.8], [7.6, 6.05, 18.8], [4.58, 0.82, 18.74], [6.09, 3.43, 18.8], [9.11, 5.2, 19.95], [10.59, 7.78, 19.71], [7.58, 2.53, 19.94], [12.1, 5.19, 19.9], [13.57, 7.78, 19.94], [10.6, 2.55, 20.03], [6.1, 5.18, 20.01], [7.62, 7.78, 19.95], [4.6, 2.54, 19.9], [3.79, 1.31, 22.15], [10.63, 2.57, 22.5], [8.43, 1.29, 22.16], [6.06, 2.59, 22.18], [6.07, 5.16, 22.48], [12.87, 6.44, 22.18], [10.64, 5.1, 22.15], [8.3, 6.46, 22.19], [6.11, 5.18, 1.38], [10.61, 5.17, 1.34], [3.85, 1.24, 1.34], [8.35, 1.24, 1.38], [7.23, 3.2, 3.63], [2.71, 3.2, 3.64], [9.47, 7.12, 3.62], [4.96, 7.12, 3.63], [8.37, 1.24, 5.89], [3.85, 1.23, 5.89], [10.61, 5.15, 5.88], [6.1, 5.15, 5.9], [4.95, 7.08, 8.15], [9.46, 7.08, 8.12], [2.74, 3.2, 8.13], [7.24, 3.19, 8.17], [6.11, 5.06, 10.45], [10.61, 5.24, 10.4], [3.97, 1.18, 10.4], [8.23, 1.18, 10.41], [4.6, 2.6, 12.7], [6.09, 5.2, 12.96], [7.6, 7.78, 12.72], [7.6, 2.59, 12.74], [9.08, 5.16, 12.69], [10.59, 7.8, 12.68], [10.62, 2.59, 12.57], [12.14, 5.16, 12.7], [13.6, 7.79, 12.77], [6.1, 1.71, 13.85], [7.6, 4.31, 13.94], [9.1, 6.91, 13.84], [9.12, 1.71, 13.85], [10.6, 4.3, 13.84], [12.1, 6.92, 13.85], [3.07, 1.7, 13.84], [4.58, 4.31, 13.93], [6.09, 6.94, 13.93], [4.6, 0.83, 15.03], [6.08, 3.41, 15.12], [7.62, 6.08, 15.12], [7.59, 0.83, 15.05], [9.11, 3.43, 15.07], [10.6, 6.05, 15.03], [1.58, 0.83, 15.07], [3.08, 3.43, 15.06], [4.55, 6.07, 15.12], [10.59, 7.78, 16.29], [7.62, 2.57, 16.33], [9.11, 5.16, 16.33], [13.62, 7.81, 16.33], [10.61, 2.57, 16.33], [12.1, 5.16, 16.33], [7.58, 7.8, 16.33], [4.57, 2.56, 16.33], [6.09, 5.18, 16.37], [9.08, 6.9, 17.54], [6.1, 1.71, 17.54], [7.59, 4.3, 17.62], [12.12, 6.91, 17.54], [9.1, 1.68, 17.58], [10.61, 4.31, 17.57], [6.08, 6.91, 17.63], [3.09, 1.69, 17.57], [4.59, 4.31, 17.61], [8.36, 6.48, 1.31], [6.08, 7.77, 1.36], [3.83, 6.48, 1.36], [10.59, 7.77, 1.31], [6.1, 2.55, 1.36], [3.82, 3.85, 1.42], [1.6, 2.57, 1.43], [8.35, 3.86, 1.36], [9.49, 4.51, 3.64], [7.21, 5.81, 3.66], [4.98, 4.51, 3.67], [11.72, 5.81, 3.64], [7.24, 0.59, 3.66], [4.96, 1.88, 3.64], [2.73, 0.59, 3.64], [9.48, 1.88, 3.66], [10.62, 2.54, 5.93], [8.35, 3.84, 5.94], [6.12, 2.55, 5.92], [3.83, 3.84, 5.95], [12.88, 6.46, 5.92], [10.59, 7.75, 5.89], [8.35, 6.46, 5.9], [6.08, 7.76, 5.94], [2.72, 0.6, 8.24], [9.52, 1.87, 8.3], [7.27, 0.59, 8.12], [4.97, 1.88, 8.18], [4.96, 4.48, 8.26], [11.74, 5.79, 8.18], [9.51, 4.47, 8.22], [7.21, 5.79, 8.24], [8.31, 6.47, 10.45], [12.94, 6.46, 10.48], [10.62, 7.76, 10.18], [6.12, 2.52, 10.46], [3.61, 3.71, 10.51], [8.57, 3.67, 10.48], [10.61, 0.17, 10.52]], "top_of_the_easiest_route_A": [[6.08, 7.78, 22.3], [10.6, 7.78, 22.23], [3.84, 3.87, 22.32], [8.34, 3.87, 22.3], [10.6, 6.02, 18.74], [7.62, 0.83, 18.73], [9.1, 3.43, 18.81], [4.58, 6.04, 18.8], [1.58, 0.82, 18.81], [3.08, 3.43, 18.8], [7.6, 6.05, 18.8], [4.58, 0.82, 18.74], [6.09, 3.43, 18.8], [9.11, 5.2, 19.95], [10.59, 7.78, 19.71], [7.58, 2.53, 19.94], [12.1, 5.19, 19.9], [13.57, 7.78, 19.94], [10.6, 2.55, 20.03], [6.1, 5.18, 20.01], [7.62, 7.78, 19.95], [4.6, 2.54, 19.9], [3.79, 1.31, 22.15], [10.63, 2.57, 22.5], [8.43, 1.29, 22.16], [6.06, 2.59, 22.18], [6.07, 5.16, 22.48], [12.87, 6.44, 22.18], [10.64, 5.1, 22.15], [8.3, 6.46, 22.19], [6.11, 5.18, 1.37], [10.61, 5.18, 1.33], [3.85, 1.25, 1.33], [8.34, 1.24, 1.37], [7.23, 3.21, 3.62], [2.71, 3.22, 3.62], [9.48, 7.13, 3.59], [4.96, 7.13, 3.61], [8.36, 1.25, 5.86], [3.82, 1.24, 5.82], [10.62, 5.18, 5.86], [6.12, 5.18, 5.85], [4.97, 7.2, 8.18], [9.46, 7.06, 8.12], [2.63, 3.23, 8.09], [7.33, 3.21, 8.2], [6.16, 5.2, 10.45], [10.57, 5.24, 10.4], [3.88, 1.23, 10.39], [8.36, 1.24, 10.4], [4.61, 2.55, 12.75], [6.08, 5.17, 12.94], [7.58, 7.76, 12.68], [7.61, 2.58, 12.76], [9.06, 5.18, 12.7], [10.59, 7.79, 12.64], [10.61, 2.57, 12.64], [12.11, 5.2, 12.75], [13.62, 7.78, 12.74], [6.1, 1.69, 13.87], [7.6, 4.3, 13.94], [9.09, 6.91, 13.84], [9.11, 1.69, 13.88], [10.6, 4.3, 13.87], [12.1, 6.92, 13.86], [3.08, 1.68, 13.87], [4.56, 4.29, 13.93], [6.08, 6.92, 13.93], [4.6, 0.81, 15.04], [6.08, 3.41, 15.13], [7.61, 6.06, 15.12], [7.6, 0.81, 15.04], [9.1, 3.43, 15.09], [10.59, 6.05, 15.04], [1.58, 0.82, 15.08], [3.08, 3.44, 15.08], [4.55, 6.05, 15.12], [10.59, 7.78, 16.3], [7.62, 2.56, 16.34], [9.1, 5.16, 16.33], [13.62, 7.8, 16.34], [10.61, 2.56, 16.33], [12.1, 5.16, 16.33], [7.58, 7.8, 16.33], [4.57, 2.56, 16.34], [6.09, 5.17, 16.37], [9.07, 6.9, 17.54], [6.1, 1.71, 17.54], [7.59, 4.3, 17.63], [12.12, 6.91, 17.54], [9.1, 1.68, 17.59], [10.61, 4.3, 17.57], [6.08, 6.91, 17.63], [3.09, 1.69, 17.58], [4.59, 4.3, 17.62], [8.36, 6.48, 1.31], [6.09, 7.78, 1.36], [3.83, 6.48, 1.36], [10.6, 7.78, 1.31], [6.1, 2.56, 1.36], [3.82, 3.86, 1.42], [1.61, 2.57, 1.43], [8.35, 3.87, 1.36], [9.49, 4.53, 3.63], [7.22, 5.82, 3.66], [4.98, 4.53, 3.66], [11.73, 5.83, 3.64], [7.23, 0.6, 3.65], [4.97, 1.9, 3.63], [2.74, 0.6, 3.64], [9.47, 1.9, 3.64], [10.63, 2.56, 5.88], [8.35, 3.86, 5.9], [6.09, 2.57, 6.0], [3.86, 3.86, 5.95], [12.9, 6.44, 5.95], [10.56, 7.8, 5.91], [8.35, 6.48, 5.89], [6.08, 7.77, 5.91], [2.8, 0.62, 8.14], [9.5, 1.86, 8.1], [7.22, 0.64, 8.09], [4.97, 3.24, 8.46], [11.8, 5.78, 8.18], [9.48, 4.56, 8.15], [7.15, 5.8, 8.18], [8.36, 6.5, 10.42], [6.07, 7.86, 10.47], [12.89, 6.44, 10.43], [10.6, 7.83, 10.12], [6.13, 2.52, 10.53], [10.64, 2.57, 10.16], [8.43, 3.8, 10.5], [3.75, 3.86, 10.57]]}, "run_times": ["search for forms and paths on the learned potential PET-MAD (134 atoms): 1,405 s on 16 vCPUs (AMD EPYC).", "r²SCAN relaxations of forms, paths and saddles in the DFT code, 15 runs (134 atoms): 12 to 120 s each on one H100.", "force constants on the learned potential PET-MAD, from which DFT's optimiser starts, 10 runs (134 atoms): 36 to 197 s each on 8 vCPUs (AMD EPYC, Intel Xeon).", "search for forms and paths on the learned potential PET-MAD, 15 runs (80 to 134 atoms): 2 to 195 s each on 8 vCPUs (AMD EPYC, Intel Xeon).", "r²SCAN single point, with a search for lower electronic states, in the DFT code, 14 runs (134 to 432 atoms): 39 to 69 s each on one H100.", "PBEsol stresses of the perfect crystal, for its lattice, in the DFT code (3 atoms): 20 s on 16 vCPUs (AMD EPYC).", "PBEsol single point, with a search for lower electronic states, in the DFT code, 6 runs (134 to 432 atoms): 21 to 37 s each on one H100.", "RPBE stresses of the perfect crystal, for its lattice, in the DFT code (3 atoms): 19 s on 16 vCPUs (AMD EPYC).", "RPBE single point, with a search for lower electronic states, in the DFT code, 6 runs (134 to 432 atoms): 21 to 34 s each on one H100.", "r²SCAN single point, with a search for lower electronic states, in the DFT code (135 atoms): 41 s on one H200.", "PBEsol single point, with a search for lower electronic states, in the DFT code (135 atoms): 19 s on one H200.", "RPBE single point, with a search for lower electronic states, in the DFT code (135 atoms): 23 s on one H200.", "r²SCAN relaxations of forms, paths and saddles in the DFT code, 6 runs (80 atoms): 206 to 519 s each on 8 vCPUs (AMD EPYC 9755).", "r²SCAN single point, with a search for lower electronic states, in the DFT code, 9 runs (80 to 81 atoms): 231 to 677 s each on 8 vCPUs (AMD EPYC, AMD EPYC 9755).", "PBEsol single point, with a search for lower electronic states, in the DFT code, 6 runs (80 to 81 atoms): 78 to 271 s each on 8 vCPUs (AMD EPYC, AMD EPYC 9755).", "RPBE single point, with a search for lower electronic states, in the DFT code, 6 runs (80 to 81 atoms): 99 to 246 s each on 8 vCPUs (AMD EPYC, AMD EPYC 9755).", "r²SCAN relaxation (80 atoms): 103 s on 8 vCPUs (AMD EPYC 9755).", "rev-vdW-DF2 stresses of the perfect crystal, for its lattice, in the DFT code (3 atoms): 36 s on 16 vCPUs (Intel Xeon).", "rev-vdW-DF2 single point, with a search for lower electronic states, in the DFT code, 2 runs (80 to 81 atoms): 112 to 175 s each on 8 vCPUs (AMD EPYC, AMD EPYC 9755).", "r²SCAN relaxation (431 atoms): 22 s on one H100.", "rev-vdW-DF2 single point, with a search for lower electronic states, in the DFT code, 2 runs (431 to 432 atoms): 22 to 34 s each on one H100."]}